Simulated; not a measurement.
{"formula": "GeVF5", "space_group": "C2/c", "property": "magnetocrystalline anisotropy and orbital moments", "method": {"name": "r²SCAN with spin–orbit coupling, in the projected form, by second variation, without the spins' canting", "program": "dft", "known_error": "Our tests hardly cover such a crystal, and so don't give its error. r²SCAN has no unique form for spins that can tilt. On 60 random magnets with small cells, in the DFT code but with older PAW data and coarser k-meshes, the spin–orbit part in its multicollinear form, which we trust less, differed from the projected form's by a median of 21%, and had the other sign for 6."}, "notes": ["These values belong to the calculated collinear order, which may well not be the real one, and another order would have others.", "The anisotropy is for 0 K, and includes the dipolar energy. We haven't tested the orbital moments against measurements.", "The remaining notes are on the crystal's structure and ground state.", "In our tests on five chlorides and bromides, the gap in r²SCAN with a U was up to 1.5 eV too narrow. We have tested no fluoride, whose gap may be several eV too narrow.", "r²SCAN+U can choose the wrong magnetic order, or give one to a crystal that really has none."], "caution": "Some of these results are doubtful; see the notes after them.", "values": {"anisotropy_constant_MJ_per_m3": 0.047, "anisotropy_energy_meV_per_magnetic_atom": 0.029, "easy_axis": "[1 0 −0.16]", "hard_axis": "b", "direction_is_clear_of_the_known_error": false, "spin_magnetisation_T": 0.24, "orbital_moments_μB": {"spins along [1 0 −0.16]": {"V": -0.043}, "spins along [0.38 0 1]": {"V": -0.035}}}, "structure": {"cell": {"a": 7.805, "b": 7.132, "c": 7.359, "beta": 105.58}, "sites": [["Ge", "4e", 0, 0.4525, 0.25], ["V", "4a", 0, 0, 0], ["F", "4e", 0, 0.9135, 0.25], ["F", "8f", 0.0716, 0.2586, 0.1087], ["F", "8f", 0.2417, 0.0687, 0.5486]], "relaxed_in": "r²SCAN+U (U = 1 eV on V)", "starting_structure": "a calculated one from the Alexandria database"}, "ground_state": {"method": "r²SCAN+U", "program": "dft", "energy_above_hull_meV_per_atom": 35, "magnetic_order": "ferromagnetic", "kind_of_order_is_decided_in_this_method": false}, "notes_on_the_results": {"notes": ["These values may be far off, even in sign, since it is an insulator whose V has 2 of one spin's d orbitals, and none of the other's, over 80% full.", "Spin–orbit coupling is added to the collinear state by second variation. In r²SCAN the spin moments within atomic spheres are V 1.51 μB. This calculation leaves out the U, so its moments and gap differ from the ground state's. Without spin–orbit coupling, and on a rough k-mesh, the gap is about 0.8 eV.", "The easiest direction comes out as [1 0 −0.16]. Spins along [0.38 0 1] cost 0.0290 meV per magnetic atom more, and along b, the hardest, 0.1731. The barrier between the first two is K = 0.047 MJ/m³. K is less than semilocal functionals usually miss by in an insulator, so which direction is easier isn't settled.", "In meV per magnetic atom, the energy along [0.38 0 1] less that along [1 0 −0.16] is made of +0.0343 from spin–orbit coupling in second variation and −0.0052 from the dipolar fields between the atoms (without a sample's shape). Half the change in each element's spin–orbit energy is Ge −0.0002, V +0.0284, F +0.0059. That splits what two elements cause together equally between them, and would add up to the first part if second order were exact.", "Orbital moments are means over a site's atoms, projected on orthogonalised (Löwdin) atomic orbitals, in second variation, and positive where parallel to the atom's spin.", "The anisotropy field 2|K|/M would be 0.50 T and the hardness 1.03, but no field, magnetic hardness or energy product is given as a value, since K's sign isn't settled.", "The dipolar part is summed over the spin density of the run without spin–orbit coupling. It leaves out each atom's field on itself, taking an atom to be all the points that lie nearest to it. With touching spheres as the atoms, it would be −0.0069 meV per magnetic atom, in place of −0.0052.", "In its projected form, r²SCAN sees the spin density only along the direction that is being tested, so a tilt of the spins away from that direction has no exchange field. Symmetry lets the spins cant when they lie along some of these directions. The projected form leaves out the energy of that canting, which can exceed the whole anisotropy, and reverse its sign. Second variation in the multicollinear form, which includes canting but can also give an ion a false anisotropy, above all one of spin ½, would make the whole energy along [0.38 0 1] less that along [1 0 −0.16] −0.0060 meV per magnetic atom, in place of +0.0290, and b the easiest direction.", "The finest k-mesh has 600 points, with a smearing of 0.05 eV. The directions are compared by their free energies at that smearing. The PAW data and the cutoff, of 627 eV, are the defaults of the DFT code.", "The remaining notes are on the crystal's structure and ground state.", "The magnetic order is undecided, since the lowest states are too close to rank with confidence.", "The gap depends on the order: in r²SCAN+U and on the same k-points, another state, with opposed spins and no net moment, has a gap that is 0.10 eV wider."]}, "run_times": {"this_property": ["r²SCAN single point, 2 runs (14 atoms, spin-polarised): 53 s (48 k-points) and 63 s (75 k-points) on 4 vCPUs (Intel Xeon).", "NumPy and SciPy, dipolar sum over the spin density: 20 s on 4 vCPUs (Intel Xeon).", "r²SCAN single point with force-theorem magnetic anisotropy, continued from the converged state, 2 runs (14 atoms, 75 k-points, 600-point k-mesh for the non-self-consistent bands, spin-polarised): 7.0 to 7.4 min each on 4 vCPUs (Intel Xeon).", "Together these used 67 vCPU-minutes."]}}